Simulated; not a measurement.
{"formula": "FeGeO3", "space_group": "C2/c", "property": "lattice thermal conductivity", "of": {"temperature_K": 300}, "method": {"name": "the phonons' Boltzmann equation with three-phonon, four-phonon and isotope scattering but none by spins, and wave-like tunnelling between branches, on forces from r²SCAN+U", "program": "The DFT code, phono3py 4.13 and FourPhonon 1.3, with our own scripts for the force constants", "known_error": "In our test of r²SCAN near 300 K on 44 crystals that are bonded in three dimensions, it lay typically 13% above single crystals' measured values and 50% above polycrystals', and one in ten was off by a factor of 2. None of those was a metal or a magnet, or held hydrogen."}, "notes": ["The conductivity is a mean over directions, for the perfect lattice as it is at 0 K, whether or not that survives to this temperature.", "The force constants were fitted to the forces in 36 randomly displaced supercells, with Born charges found by perturbation theory with PBEsol+U, on the crystal as relaxed in that, with a U of 3.5 eV on Fe.", "The forces are those of the antiferromagnetic state that was calculated, at 0 K. Heat that the spins carry is left out, and so is their scattering of phonons. That scattering would lower the lattice's part, above all where the spins are disordered. In our test at 300 K, MnF₂, MnO and MnTe, and NiO and Fe₂O₃ with a U, came out at 0.7 to 1.4 times their measured conductivities, but Cr₂O₃ at 3.4 times.", "The strongest bonds set the cubic forces' share, which says little of a loosely held atom.", "The carriers' medians are weighted by the heat that each mode carries, and that of the free path needn't be the product of the other two. These medians follow whichever modes still carry the heat, so more scattering can raise them.", "Branches are counted from the lowest at each wavevector.", "The phonons' mesh has 350 wavevectors, and a listed mode's share of the heat is that of all its equivalent wavevectors together. The modes nearest Γ also stand for the longer waves that the mesh misses, so their shares, and those of the lowest frequencies, depend on the mesh.", "Tunnelling between branches is in the conductivity, and is left out of the shares of the heat and of the medians.", "The grains' walls are taken to scatter every phonon. The values by axis within one grain have the bulk crystal's tunnelling.", "An element's sites are numbered in the order in which the structure lists them.", "The heat capacity and the diffusivity too are the vibrations' alone.", "Wavevectors q are in the reciprocal axes of the conventional cell.", "The remaining notes are on the crystal's structure and ground state.", "In our tests on oxides, the gap in r²SCAN with a U missed measured ones by 0.5 eV on average, and was about as often too wide as too narrow.", "r²SCAN+U can choose the wrong magnetic order, or give one to a crystal that really has none."], "values": {"conductivity_W_per_m_K": 7.4, "conductivity_by_axis_W_per_m_K": {"a": 6.5, "b": 6.2, "c": 8.9}, "principal_conductivities_W_per_m_K": [5.9, 6.2, 10], "isotopically_pure_conductivity_W_per_m_K": 7.5, "conductivity_in_100_nm_grains_W_per_m_K": 4.8, "conductivity_by_axis_within_one_100_nm_grain_W_per_m_K": {"a": 4.3, "b": 3.7, "c": 5.9}, "frequency_below_which_heat_is_carried_in_100_nm_grains_cm-1": {"50%": 84, "90%": 221}, "percent_of_heat_by_the_lowest_three_branches_in_100_nm_grains": 65, "lattice_thermal_diffusivity_mm2_per_s": 2.7, "isochoric_heat_capacity_MJ_per_m3_K": 2.7, "heat_carriers": {"median_free_path_nm": 49, "median_speed_km_per_s": 3.1, "median_lifetime_ps": 12, "percent_of_heat_capacity_that_carries_half_the_heat": 0.7}, "frequency_below_which_heat_is_carried_cm-1": {"50%": 64, "90%": 184}, "percent_of_heat_by_frequency_cm-1": {"0 to 50": 34, "50 to 75": 24, "75 to 100": 18, "100 to 125": 6, "125 to 150": 4, "150 to 175": 3, "175 to 200": 3, "200 to 225": 2, "225 to 250": 1, "over 250": 5}, "percent_of_heat_by_branch": {"1": 21, "2": 33, "3": 23, "4": 3, "5": 2, "6": 1, "7 to 60": 17}, "modes_that_carry_the_most_heat": [{"branch": 2, "at": "q = (0, 1/5, 0)", "equivalent_wavevectors": 2, "frequency_cm-1": 26, "speed_km_per_s": 3.5, "lifetime_ps": 140, "percent_of_heat": 4.4}, {"branch": 3, "at": "q = (0, 0, 1/7)", "equivalent_wavevectors": 2, "frequency_cm-1": 64, "speed_km_per_s": 6.8, "lifetime_ps": 25, "percent_of_heat": 3.6}, {"branch": 3, "at": "q = (1/5, 0, 0)", "equivalent_wavevectors": 2, "frequency_cm-1": 46, "speed_km_per_s": 6.6, "lifetime_ps": 37, "percent_of_heat": 3.6}, {"branch": 3, "at": "q = (0, 1/5, 1/7)", "equivalent_wavevectors": 4, "frequency_cm-1": 77, "speed_km_per_s": 6.2, "lifetime_ps": 16, "percent_of_heat": 3.1}, {"branch": 2, "at": "q = (0, 0, 1/7)", "equivalent_wavevectors": 2, "frequency_cm-1": 33, "speed_km_per_s": 3.5, "lifetime_ps": 61, "percent_of_heat": 2.5}, {"branch": 3, "at": "q = (0, 1/5, 0)", "equivalent_wavevectors": 2, "frequency_cm-1": 42, "speed_km_per_s": 5.7, "lifetime_ps": 29, "percent_of_heat": 2.3}, {"branch": 2, "at": "q = (0, 1/5, 1/7)", "equivalent_wavevectors": 4, "frequency_cm-1": 39, "speed_km_per_s": 3.2, "lifetime_ps": 44, "percent_of_heat": 2.3}, {"branch": 1, "at": "q = (1/5, 1/5, 0)", "equivalent_wavevectors": 4, "frequency_cm-1": 31, "speed_km_per_s": 3.1, "lifetime_ps": 47, "percent_of_heat": 1.9}], "heat_capacity_weighted_anharmonic_linewidth_percent_of_frequency": 1.7, "cubic_forces_at_classical_thermal_displacements_percent_of_harmonic": 15, "four_phonon_percent_of_heat_carrying_phonons_scattering": 4, "tunnelling_percent_of_conductivity": 6}, "structure": {"cell": {"a": 9.823, "b": 9.163, "c": 5.211, "beta": 101.79}, "sites": [["Fe", "4e", 0, 0.0914, 0.25], ["Fe", "4e", 0, 0.7294, 0.25], ["Ge", "8f", 0.1994, 0.4078, 0.2834], ["O", "8f", 0.1159, 0.2596, 0.1186], ["O", "8f", 0.1195, 0.09, 0.6415], ["O", "8f", 0.1413, 0.4346, 0.5851]], "relaxed_in": "r²SCAN+U (U = 2.5 eV on Fe)", "starting_structure": "a measured one from the Crystallography Open Database"}, "ground_state": {"method": "r²SCAN+U", "program": "dft", "energy_above_hull_meV_per_atom": 8, "magnetic_order": "antiferromagnetic"}, "notes_on_the_results": {"notes": ["The direction of the lowest principal value lies 22° from a.", "The conductivity would be 4% higher without four-phonon scattering, and unchanged in the relaxation-time approximation.", "Our own correction for the longest sound waves, which phono3py's mesh samples poorly, gives 15% of the conductivity.", "Tunnelling isn't calculated again for the mean values without four-phonon scattering, with one isotope of each element and in grains, but is held at 0.44 W/(m K).", "By the fitted force constants, the lowest optical mode at Γ is 103 cm⁻¹, with 54% of its kinetic energy on Ge, 28% on Fe (17% on Fe2 and 11% on Fe1) and 18% on O; and the lowest mode of the waves that double the cell, at q = (1/2, 1/2, 0), is 70 cm⁻¹, with 39% of its kinetic energy on Ge, 39% on Fe (22% on Fe1 and 17% on Fe2) and 22% on O.", "A separate calculation of its harmonic spectrum, by frozen waves, found no imaginary mode at its own wavevectors."]}, "run_times": {"this_property": ["Drawing of randomly displaced supercells: 3 s on 4 vCPUs (Intel Xeon).", "r²SCAN+U single point, 40 runs (spin-polarised): from 2.2 min (200 atoms, 2 k-points) to 19 min (200 atoms, 9 k-points) on 16 vCPUs (AMD EPYC), summing to 4.0 h.", "PBEsol+U single point, 4 runs (40 atoms, spin-polarised): from 16 s (24 k-points) to 31 s (96 k-points) on 16 vCPUs (AMD EPYC), summing to 87 s.", "PBEsol+U search for the lowest filling of the orbitals (40 atoms, 6 k-points, spin-polarised, light settings): 97 s on 4 vCPUs (AMD EPYC).", "PBEsol+U relaxation, 2 runs (40 atoms, spin-polarised): 24 s (54 k-points, 2 steps) and 41 s (24 k-points, 6 steps) on 16 vCPUs (AMD EPYC).", "PBEsol+U single point with band energies, 2 runs (40 atoms, 84 k-points, spin-polarised): 40 s (bands at 21 k-points) and 87 s (bands at 107 k-points) on 16 vCPUs.", "PBEsol+U DFPT permittivity and Born charges with their ground state (40 atoms, 54 k-points, 96-point k-mesh for the field's response in a reduced basis, spin-polarised): 16 min on 32 vCPUs (AMD EPYC).", "phono3py and FourPhonon, phonon Boltzmann transport with three-phonon scattering and randomly sampled four-phonon processes, after a fit of force constants to given forces (20 atoms, 350 three-phonon q-points): 5.7 min on 16 vCPUs (Intel Xeon).", "Together these used 75 vCPU-hours."]}}